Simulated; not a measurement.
{"formula": "SrMoO4", "space_group": "I4_1/a", "property": "the optical frequencies, with the atoms that move in each", "method": {"name": "lattice dynamics at Γ, starting from the crystal as relaxed in AM05", "program": "VASP 6.6.1", "run_in": "AM05", "as_run": ["VASP calculated the vibrations at Γ from displacements in AM05, for the relaxed crystal."], "in_general": "The harmonic frequencies at the zone centre of the primitive cell are calculated in the ground state's own method and magnetic order, for a metal or an insulator. They leave out the longitudinal shift, anharmonicity and the rest of the zone, so they can't show that a crystal is stable. Against 15 or more crystals' measurements, r²SCAN's and HSE06's highest frequency was typically 2 or 3% off, more if soft. Our DFT code gives the force constants, or VASP the forces on displaced atoms, from which our own scripts take them. The scripts impose the crystal's symmetry and the acoustic sum rule, and find the modes."}, "notes": ["VASP calculated the vibrations at Γ from displacements in AM05, for the relaxed crystal."], "values": {"lowest_optical_vibration_at_Γ_in_cm⁻¹": 92, "highest_vibration_at_Γ_without_the_longitudinal_shift_in_cm⁻¹": 887}, "structure": {"origin_choice": 2, "cell": {"a": 5.411, "c": 12.016}, "sites": [["Sr", "4a", 0, 0.25, 0.125], ["Mo", "4b", 0, 0.25, 0.625], ["O", "16f", 0.1363, 0.0128, 0.7063]], "relaxed_in": "AM05", "starting_structure": "a measured one from the Crystallography Open Database"}, "notes_on_the_results": {"notes": ["Optical vibrations at Γ in cm⁻¹, each with the element that has the largest share of its kinetic energy: 92 (65% Mo), 110 (×2, 64% Sr), 126 (×2, 68% O), 129 (×2, 39% Mo), 140 (63% Sr), 149 (87% Sr), 150 (×2, 45% O), 178 (100% O), 222 (×2, 89% O), 230 (100% O), 259 (86% O), 306 (×2, 84% O), 313 (100% O), 317 (99% O), 358 (94% O), 369 (×2, 91% O), 385 (100% O), 386 (97% O), 787 (82% O), 793 (×2, 78% O), 802 (×2, 78% O), 839 (78% O), 887 (100% O), 887 (100% O). In a polar crystal these are the transverse frequencies.", "Each element's frequency in cm⁻¹, if one of its atoms moved in every primitive cell, all in step, with the other atoms held, as a root mean square over sites and directions: Sr 124, Mo 397 and O 497. The root mean square of all the frequencies at Γ, with the three acoustic ones as zero, is 440 cm⁻¹."]}, "run_times": {"this_calculation": ["VASP, AM05 forces in one displaced cell for Γ phonons, 10 runs (12 atoms, 75 k-points): 62 s to 2.8 min each on 16 vCPUs, summing to 20 min."]}}